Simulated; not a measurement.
{"formula": "Ba2Mg16Al", "space_group": "R3m", "property": "relaxed structure and formation energy", "method": {"name": "r²SCAN", "program": "dft", "known_error": "On alloys and other crystals with few anions or none in our tests, it missed measured formation enthalpies by 0.05 eV per atom and volumes by 1.5% on average. Its competing phases and elements may have used any of our builds. Put on one zero, their energies agreed within 0.13 meV per atom in nine of ten, but about one magnetic run in fifty ended in another state."}, "notes": ["A learned potential took the relaxation's first steps, and DFT finished it. No distortion of lower symmetry was looked for, except any that an order of spins or orbitals brings, so the crystal may be unstable against one.", "The hull is built from a list of measured and predicted phases of these elements, in the same method. Most of those were relaxed by a learned potential and then loosely by DFT, which in a few left the potential's cell as it was.", "The states at the Fermi level are averaged over about 0.1 eV.", "A label such as Ba1 counts that element's sites, in the structure's order.", "The formation energy is relative to bcc Ba, hcp Mg and fcc Al.", "Our list of phases has no other structure of this formula, so none was compared."], "values": {"formation_energy_eV_per_atom": -0.065, "energy_above_hull_meV_per_atom": 14, "cohesive_energy_eV_per_atom": 1.91, "band_gap_eV": 0.0, "states_at_fermi_level_per_eV_per_atom": 0.47, "unenhanced_sommerfeld_coefficient_mJ_per_K2_per_mol_of_atoms": 1.1, "density_g_per_cm3": 2.31, "volume_Å3_per_atom": 26.11, "magnetic_order": "none", "dimensions_of_bonding": 3, "is_polar": true, "nearest_neighbours_Å": {"Mg–Al": 2.92, "Mg–Mg": 3.01, "Ba–Al": 3.63, "Ba–Mg": 3.76}, "neighbours": {"Ba1": "1 Al at 3.63 Å and 18 Mg at 3.76 to 4.12 Å", "Ba2": "19 Mg at 3.76 to 4.09 Å", "Mg1": "1 Al at 2.92 Å, 12 Mg (3 at 3.30, 3 at 3.33 and 6 at 3.35 Å) and 1 Ba at 3.82 Å", "Mg2": "9 Mg at 3.06 to 3.33 Å and 3 Ba (1 at 3.87, 1 at 3.88 and 1 at 4.09 Å) [distorted icosahedron]", "Mg3": "8 Mg at 3.01 to 3.26 Å, 1 Al at 3.24 Å and 3 Ba (1 at 3.86, 1 at 3.88 and 1 at 4.12 Å) [distorted icosahedron]", "Mg4": "9 Mg at 3.01 to 3.30 Å, 1 Al at 3.18 Å and 2 Ba at 3.97 and 4.04 Å [icosahedron]", "Mg5": "9 Mg at 3.02 to 3.35 Å, 1 Al at 3.42 Å and 2 Ba at 3.76 Å [distorted icosahedron]", "Al": "13 Mg at 2.92 to 3.42 Å and 1 Ba at 3.63 Å"}, "lowest_mixture_of_other_formulas": [{"formula": "Ba2Mg17", "space_group": "R-3m", "share_of_atoms": 0.65, "formation_energy_eV_per_atom": -0.068, "structure_is_from": "the Materials Project"}, {"formula": "BaMg11", "space_group": "I4_1/amd", "share_of_atoms": 0.284, "formation_energy_eV_per_atom": -0.057, "structure_is_from": "Alexandria"}, {"formula": "BaAl4", "space_group": "I4/mmm", "share_of_atoms": 0.066, "formation_energy_eV_per_atom": -0.28, "structure_is_from": "the Materials Project"}], "energy_above_that_mixture_meV_per_atom": 14}, "structure": {"cell": {"a": 10.536, "c": 15.479}, "sites": [["Ba", "3a", 0, 0, 0], ["Ba", "3a", 0, 0, 0.3295], ["Mg", "3a", 0, 0, 0.5765], ["Mg", "9b", 0.1673, 0.8327, 0.1532], ["Mg", "9b", 0.1647, 0.8353, 0.8439], ["Mg", "9b", 0.1685, 0.8315, 0.4989], ["Mg", "18c", 0.0001, 0.2901, 0.6657], ["Al", "3a", 0, 0, 0.7652]], "relaxed_in": "r²SCAN", "before_relaxation": {"source": "a calculated one from the Alexandria database", "space_group": "R3m", "cell": {"a": 10.561, "c": 15.478}, "sites": [["Ba", "3a", 0, 0, 0], ["Ba", "3a", 0, 0, 0.3301], ["Mg", "3a", 0, 0, 0.5761], ["Mg", "9b", 0.1663, 0.8337, 0.1521], ["Mg", "9b", 0.1662, 0.8338, 0.8451], ["Mg", "9b", 0.1678, 0.8322, 0.4991], ["Mg", "18c", 0, 0.2915, 0.6659], ["Al", "3a", 0, 0, 0.7661]]}}, "notes_on_the_results": {"notes": ["The relaxed crystal is itself among the listed phases, one from Alexandria.", "No moments survive from a start with parallel spins."]}, "run_times": {"relaxation_and_ground_state": ["The learned potential PET-MAD, first guess at the structure, which DFT may not use (19 atoms): 9 s on 4 vCPUs (AMD EPYC).", "r²SCAN single point, 2 runs (19 atoms): 17 s (80 k-points, light settings) and 22 s (3×3×3 k-mesh, spin-polarised) on 4 vCPUs (AMD EPYC).", "r²SCAN single point, 2 runs (19 atoms): 12 s (80 k-points, spin-polarised, light settings) and 14 s (200 k-points) on 16 vCPUs (AMD EPYC).", "r²SCAN relaxation (19 atoms, 108 k-points, 4 steps): 17 s on 16 vCPUs (AMD EPYC).", "r²SCAN single point with band energies (19 atoms, 108 k-points, bands at 69 k-points): 22 s on 16 vCPUs (AMD EPYC).", "Together these used 21 vCPU-minutes."]}}